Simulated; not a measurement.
{"material": "amorphous NbTaO₅ on 4H-SiC", "family": "amorphous insulators on GaN and silicon carbide", "design": {"channel": "4H-SiC", "host": "Nb", "guest": "Ta", "share": 0.5, "nitrogen": 0}, "what": "one cell of amorphous NbTaO₅", "formula": "Nb14Ta14O70", "method": "Quenched from the melt with the learned potential PET-MAD, which also gave the vibrations, and relaxed with its cell in r²SCAN (our DFT code). The gap with vibrations is from one snapshot, so its difference from the gap at rest is noisy. A gap is at Γ. It passes over one filled level for every 20 anions, and up to as many empty ones that are spread over fewer than ten atoms. The number of empty levels that are passed over is 0 in r²SCAN, 0 in HSE06, and in dielectric-dependent PBE0 0 at rest and 2 in the snapshot. So those four gaps may not all end on the same level. With no empty level passed over in each, and the same filled ones, the gaps would be 3.42, 4.44, 5.41 and 4.72 eV. Our DFT code is version 0.2.0, and VASP is version 6.6.1, in our patched build r10. PET-MAD gives forces in two ways, as the gradient of its energy and by a quicker direct prediction, which needn't agree with it. This cell was quenched with the gradient, and the glasses in the method's own check against measurements with the direct forces. The optical permittivity is from r²SCAN in VASP.", "check_against_measurements": {"summary": "Barriers for holes were compared with 18 photoemission values from three groups, mostly of simple oxides on GaN. A change of insulator within one group's values was 0.63 eV off, against 1.03 eV for predicting no change, but among the metal oxides alone it was hardly better than predicting no change. Barriers for electrons failed the same check (1.6 eV off, no better than no change), and oxynitrides, the interface's own dipole and the other properties are unchecked.", "properties": {"barrier for holes": {"bar": "missed, with an error in a change of 0.63 eV, where 0.5 was allowed and predicting no change gives 1.03", "least_change_taken_as_resolved": "0.65 eV"}}, "failed": {"barrier for electrons": "an error in a change of 1.63 eV, against a bar of 0.50 and 1.60 for predicting no change"}}, "known_limit": "Against 12 measured cases on GaN and SiC, ten of this method's conduction edges were within about 0.8 eV, as often high as low. MgO's was about 3 eV too low, and that of an oxide of Al and Ti 1.5 eV too high. So a change in the barrier for electrons between insulators was no better than predicting none.", "caveats": ["By our own rule, a cell is partly crystallised if its cations' strongest Bragg peak is over half a perfect crystal's. Glassy ones have 0.15 to 0.4 of it, and some lie between.", "The hybrid's gaps of these glasses can miss those of real films by about 2 eV either way. Silica's is 9.9 eV against a measured 8.9 (Afanas'ev and Stesmans, 2000), and MgO's barriers on GaN are 2.3 eV for holes and 0.1 for electrons, against a measured 1.2 and 2.8 (Supardan and colleagues, 2019)."], "quench_ps": 13.8, "partly_crystallised": false, "density_g_cm3": 4.843, "optical_permittivity_zz": 3.67, "gap_ev": {"r2scan": 3.42, "hse06": 4.44, "dielectric_dependent_pbe0": 5.406, "dielectric_dependent_pbe0_with_vibrations": 5.041}, "cations": {"Nb": {"anions_around": 5.357, "median_bond_angstrom": 1.946}, "Ta": {"anions_around": 5.286, "median_bond_angstrom": 1.943}}, "largest_force_left_ev_angstrom": 0.055, "structure_from_learned_potential": {"lattice_angstrom": [[11.883, 0.0, 0.0], [0.0, 11.883, 0.0], [0.0, 0.0, 11.883]], "sites_fractional": [["O", 0.1192, 0.2539, 0.8362], ["O", 0.1724, 0.6347, 0.186], ["O", 0.6221, 0.7706, 0.2534], ["O", 0.4296, 0.8193, 0.3992], ["Nb", 0.1788, 0.8769, 0.9821], ["O", 0.7214, 0.3795, 0.4239], ["O", 0.2617, 0.9068, 0.8063], ["Nb", 0.1384, 0.3147, 0.4308], ["Ta", 0.4329, 0.6801, 0.9682], ["O", 0.8051, 0.383, 0.6137], ["O", 0.3459, 0.5274, 0.5181], ["Nb", 0.1347, 0.7777, 0.2617], ["O", 0.7067, 0.8814, 0.0437], ["O", 0.9658, 0.7893, 0.5212], ["O", 0.1142, 0.3338, 0.5883], ["Nb", 0.3486, 0.5487, 0.6737], ["O", 0.9869, 0.4289, 0.7622], ["O", 0.8772, 0.8946, 0.7224], ["Nb", 0.0162, 0.1441, 0.8795], ["O", 0.6969, 0.1806, 0.0569], ["O", 0.5541, 0.5953, 0.9148], ["O", 0.26, 0.1134, 0.2114], ["Ta", 0.3729, 0.1028, 0.0927], ["O", 0.7425, 0.5379, 0.7664], ["Ta", 0.3692, 0.6747, 0.4422], ["Ta", 0.3417, 0.3889, 0.9872], ["O", 0.1242, 0.1717, 0.3757], ["O", 0.9907, 0.7317, 0.3111], ["Nb", 0.7854, 0.2921, 0.0383], ["O", 0.6118, 0.9873, 0.2603], ["O", 0.5352, 0.8273, 0.6713], ["O", 0.0713, 0.9355, 0.3557], ["O", 0.3763, 0.9505, 0.6428], ["Nb", 0.5411, 0.9811, 0.6197], ["Ta", 0.3915, 0.8109, 0.7455], ["Ta", 0.8819, 0.6857, 0.4239], ["O", 0.1882, 0.4351, 0.3347], ["O", 0.7113, 0.3956, 0.9449], ["Ta", 0.669, 0.2984, 0.5617], ["O", 0.297, 0.272, 0.471], ["O", 0.1854, 0.5364, 0.7054], ["O", 0.9223, 0.0275, 0.5452], ["Ta", 0.3857, 0.2605, 0.5977], ["Nb", 0.2695, 0.5151, 0.2186], ["Ta", 0.0375, 0.9312, 0.5082], ["O", 0.2769, 0.9932, 0.0249], ["O", 0.8182, 0.3514, 0.1913], ["O", 0.6705, 0.9993, 0.7137], ["O", 0.4977, 0.1371, 0.62], ["O", 0.3561, 0.2236, 0.9956], ["O", 0.8425, 0.5654, 0.3136], ["O", 0.89, 0.5725, 0.5324], ["O", 0.2215, 0.7148, 0.3909], ["O", 0.5125, 0.3421, 0.5458], ["O", 0.6315, 0.338, 0.7213], ["Ta", 0.22, 0.0139, 0.6853], ["Nb", 0.8684, 0.5077, 0.6844], ["O", 0.4932, 0.0041, 0.0654], ["O", 0.2885, 0.1535, 0.6856], ["Ta", 0.9976, 0.7983, 0.7393], ["O", 0.0579, 0.8167, 0.879], ["O", 0.9479, 0.6534, 0.7302], ["O", 0.2535, 0.8972, 0.2741], ["O", 0.9244, 0.238, 0.9785], ["O", 0.3497, 0.7131, 0.6059], ["O", 0.3222, 0.373, 0.6916], ["O", 0.592, 0.9533, 0.4758], ["O", 0.0688, 0.0343, 0.9656], ["O", 0.7504, 0.1648, 0.592], ["O", 0.4802, 0.3879, 0.9112], ["O", 0.3812, 0.0581, 0.3989], ["O", 0.3518, 0.6601, 0.8062], ["O", 0.2306, 0.4231, 0.8888], ["O", 0.1853, 0.0127, 0.521], ["O", 0.2835, 0.3763, 0.1399], ["O", 0.4886, 0.758, 0.0897], ["Nb", 0.5906, 0.7895, 0.3994], ["Ta", 0.5879, 0.8848, 0.1265], ["O", 0.1029, 0.843, 0.1189], ["O", 0.5418, 0.6522, 0.4517], ["O", 0.2729, 0.7582, 0.9886], ["O", 0.6152, 0.1929, 0.4219], ["Nb", 0.1399, 0.3896, 0.7426], ["O", 0.9774, 0.359, 0.3913], ["Ta", 0.8421, 0.4112, 0.3335], ["Nb", 0.8164, 0.0459, 0.6774], ["O", 0.7529, 0.7669, 0.4437], ["Nb", 0.5319, 0.0954, 0.3401], ["O", 0.3624, 0.5464, 0.0492], ["O", 0.496, 0.516, 0.714], ["O", 0.4668, 0.8207, 0.8806], ["O", 0.8708, 0.123, 0.7964], ["Nb", 0.6039, 0.4549, 0.8282], ["O", 0.4716, 0.1676, 0.2159], ["O", 0.081, 0.0583, 0.7427], ["O", 0.3832, 0.577, 0.3004], ["Ta", 0.2328, 0.0356, 0.3446], ["O", 0.1149, 0.8613, 0.644]]}, "structure_after_r2scan": {"lattice_angstrom": [[11.804, 0.372, 0.349], [0.372, 12.008, 0.259], [0.349, 0.259, 12.009]], "sites_fractional": [["O", 0.1132, 0.2484, 0.8308], ["O", 0.19, 0.6489, 0.1945], ["O", 0.6291, 0.7382, 0.2248], ["O", 0.4329, 0.8119, 0.3772], ["Nb", 0.1592, 0.8848, 0.99], ["O", 0.7322, 0.3816, 0.4369], ["O", 0.2547, 0.9091, 0.7958], ["Nb", 0.1498, 0.3271, 0.4377], ["Ta", 0.4102, 0.6826, 0.9664], ["O", 0.8264, 0.397, 0.6266], ["O", 0.3614, 0.5247, 0.5221], ["Nb", 0.1505, 0.7851, 0.2759], ["O", 0.6969, 0.8542, 0.0115], ["O", 0.9492, 0.8025, 0.5237], ["O", 0.1249, 0.3483, 0.5918], ["Nb", 0.3545, 0.5481, 0.6769], ["O", 0.9946, 0.4382, 0.7692], ["O", 0.8777, 0.9061, 0.7388], ["Nb", 0.0026, 0.1466, 0.8685], ["O", 0.7044, 0.1955, 0.0992], ["O", 0.5436, 0.5961, 0.9142], ["O", 0.2437, 0.1105, 0.2031], ["Ta", 0.3601, 0.0898, 0.0833], ["O", 0.7409, 0.543, 0.7778], ["Ta", 0.3879, 0.6664, 0.4391], ["Ta", 0.3358, 0.3806, 0.9955], ["O", 0.1404, 0.1845, 0.3895], ["O", 0.0034, 0.7371, 0.3232], ["Nb", 0.789, 0.3018, 0.0604], ["O", 0.6016, 0.9421, 0.2444], ["O", 0.5389, 0.823, 0.6692], ["O", 0.0735, 0.9386, 0.365], ["O", 0.3748, 0.9445, 0.6265], ["Nb", 0.5408, 0.9701, 0.6017], ["Ta", 0.3873, 0.8082, 0.7372], ["Ta", 0.8853, 0.6948, 0.4272], ["O", 0.1954, 0.4488, 0.3402], ["O", 0.7051, 0.4032, 0.9671], ["Ta", 0.6903, 0.3237, 0.5924], ["O", 0.315, 0.2863, 0.4667], ["O", 0.1916, 0.5377, 0.7157], ["O", 0.9174, 0.0382, 0.5489], ["Ta", 0.3947, 0.2602, 0.5924], ["Nb", 0.2836, 0.5202, 0.2194], ["Ta", 0.0315, 0.9298, 0.5174], ["O", 0.2628, 0.9933, 0.0147], ["O", 0.8347, 0.3663, 0.1981], ["O", 0.6697, 0.9958, 0.6895], ["O", 0.4917, 0.1227, 0.6029], ["O", 0.3479, 0.2181, 0.9912], ["O", 0.8538, 0.5724, 0.3298], ["O", 0.8905, 0.5923, 0.5488], ["O", 0.2324, 0.7167, 0.3974], ["O", 0.5307, 0.3334, 0.5611], ["O", 0.6478, 0.3448, 0.7453], ["Ta", 0.2182, 0.0193, 0.6757], ["Nb", 0.875, 0.522, 0.697], ["O", 0.4819, 0.9827, 0.0527], ["O", 0.284, 0.1537, 0.6736], ["Ta", 0.996, 0.8001, 0.7573], ["O", 0.0504, 0.8151, 0.8939], ["O", 0.946, 0.6607, 0.7464], ["O", 0.2596, 0.9, 0.2712], ["O", 0.9161, 0.2394, 0.9757], ["O", 0.364, 0.7084, 0.601], ["O", 0.3268, 0.3673, 0.6944], ["O", 0.5816, 0.9441, 0.4547], ["O", 0.0511, 0.0311, 0.9555], ["O", 0.7457, 0.1792, 0.5931], ["O", 0.4808, 0.386, 0.9269], ["O", 0.3697, 0.0593, 0.3906], ["O", 0.3444, 0.6619, 0.8033], ["O", 0.2235, 0.4116, 0.8976], ["O", 0.1808, 0.0052, 0.5208], ["O", 0.2927, 0.3745, 0.1517], ["O", 0.471, 0.7457, 0.0842], ["Nb", 0.5955, 0.7878, 0.3632], ["Ta", 0.5807, 0.8587, 0.1052], ["O", 0.0993, 0.856, 0.1318], ["O", 0.5547, 0.651, 0.4379], ["O", 0.257, 0.7594, 0.988], ["O", 0.608, 0.1695, 0.368], ["Nb", 0.1504, 0.3893, 0.7495], ["O", 0.9874, 0.3659, 0.3972], ["Ta", 0.8517, 0.4185, 0.3404], ["Nb", 0.8125, 0.051, 0.6812], ["O", 0.7501, 0.7772, 0.4219], ["Nb", 0.5261, 0.0721, 0.3179], ["O", 0.3496, 0.5442, 0.0473], ["O", 0.4958, 0.5091, 0.7251], ["O", 0.4517, 0.8161, 0.8731], ["O", 0.8546, 0.1316, 0.7962], ["Nb", 0.6062, 0.4616, 0.8511], ["O", 0.4604, 0.1409, 0.1927], ["O", 0.0712, 0.0645, 0.7315], ["O", 0.3944, 0.5719, 0.2996], ["Ta", 0.2265, 0.0387, 0.3443], ["O", 0.1074, 0.8524, 0.6483]]}, "run_times": ["r²SCAN and HSE06 on the channel's crystal in our DFT code (8 atoms): 8 s on 16 vCPUs (Intel Xeon).", "melt and quench of the insulator on the channel with PET-MAD, 10 runs (271 atoms): 747 to 1,619 s each on 16 vCPUs (AMD EPYC, Intel Xeon).", "r²SCAN relaxation of the stack in our DFT code, 10 runs (367 atoms): 195 to 731 s each on 16 vCPUs (AMD EPYC, Intel Xeon).", "melt, quench and vibrations of the glass with PET-MAD, on its energy's gradient, 6 runs (98 atoms): 2,170 to 2,388 s each on 4 vCPUs (Intel Xeon).", "r²SCAN relaxation of the glass in our DFT code, 6 runs (98 atoms): 150 to 991 s each on 16 vCPUs (AMD EPYC, Intel Xeon).", "levels of the glass in our DFT code, once with HSE06 and twice with dielectric-dependent PBE0, 6 runs (98 atoms): 234 to 386 s each on 16 vCPUs (AMD EPYC)."]}